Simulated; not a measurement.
{"formula": "La4Ga2O9", "space_group": "P2_1/c", "property": "vacancy", "of": {"defect": "O vacancy", "site": ["O", "4e", 0.0659, 0.7479, 0.883], "charge": 0}, "method": {"name": "r²SCAN supercell, relaxed in a fixed cell", "program": "dft", "known_error": "In 25 pure metals the vacancy's energy was 0.3 eV from the measured one on average and up to 1.1 eV off, and O's in twelve oxides 0.8 eV and up to 1.9; no alloy or metallic compound was checked, and of magnetic compounds only two oxides, whose O vacancies were 0.3 and 0.9 eV too high."}, "notes": ["It is in a supercell of 120 atoms that repeats every 11.7 Å.", "In the compound the chemical potential of O is at most its element's, and wherever it is lower, the vacancy costs less by as much.", "Only the neutral defect was calculated, though in a crystal with a gap a charged one may cost less.", "An element's sites are numbered in the order in which the structure lists them.", "The remaining notes are on the crystal's structure and ground state.", "The gap in r²SCAN is typically 20 to 30% too narrow, by our tests."], "structure": {"cell": {"a": 7.985, "b": 11.212, "c": 11.615, "beta": 109.49}, "sites": [["La", "4e", 0.0222, 0.0982, 0.2867], ["La", "4e", 0.1665, 0.6233, 0.5734], ["La", "4e", 0.336, 0.1242, 0.915], ["La", "4e", 0.4745, 0.5847, 0.1915], ["Ga", "4e", 0.1537, 0.1894, 0.6185], ["Ga", "4e", 0.2787, 0.6922, 0.8704], ["O", "4e", 0.0707, 0.0094, 0.8992], ["O", "4e", 0.0659, 0.7479, 0.883], ["O", "4e", 0.1369, 0.2281, 0.4626], ["O", "4e", 0.2039, 0.037, 0.6776], ["O", "4e", 0.2675, 0.7194, 0.2333], ["O", "4e", 0.2769, 0.5365, 0.8237], ["O", "4e", 0.285, 0.2182, 0.2487], ["O", "4e", 0.4246, 0.0017, 0.105], ["O", "4e", 0.4234, 0.7329, 0.0222]], "relaxed_in": "r²SCAN", "starting_structure": "a measured one from the Crystallography Open Database"}, "values": {"formation_energy_with_its_atom_put_in_its_element_eV": 4.14, "the_same_with_no_atom_moved_eV": 5.39, "element_as": "O₂ molecules", "change_of_net_moment_muB": 0.0}, "ground_state": {"method": "r²SCAN", "program": "dft", "energy_above_hull_meV_per_atom": 0, "magnetic_order": "none"}, "notes_on_the_results": {"notes": ["Of the sites that DFT relaxed, the cheapest is O2.", "Relaxing moves the nearest atoms: 2 Ga by 0.41 Å inwards on average. The only distance that shortens by 0.4 Å or more, to under 3.6 Å, is Ga–Ga, from 3.50 to 2.60 Å.", "The crystal's gap in r²SCAN is 4.34 eV, and the vacancy leaves 2.0 electrons in it, about 1.3 eV above the valence band.", "A learned potential (PET-OMat) gave DFT its first guesses. It also pushed the atoms around this vacancy to look for other minima, and the lowest that it reached in that way led DFT to the same energy as another starting structure. From the undistorted crystal, DFT reached the same energy. Also relaxed: O9, 0.40 eV higher (its largest move is Ga's 0.31 Å and its highest filled level lies about 1.7 eV above the valence band); O3, 0.52 eV higher (its largest move is Ga's 0.28 Å and its highest filled level lies about 1.8 eV above the valence band); O6, 0.59 eV higher (its largest move is Ga's 0.31 Å and its highest filled level lies about 1.6 eV above the valence band); O7, 0.62 eV higher; O4, 0.62 eV higher; O5, 0.77 eV higher; O8, 2.82 eV higher; O1, 2.96 eV higher."]}, "run_times": {"this_property": ["The learned potential PET-OMat, relaxations of a supercell with a vacancy (119 atoms, 9 defect positions): 3.1 min on 16 vCPUs (Intel Xeon).", "r²SCAN relaxation in a fixed cell, 16 runs (5 k-points): from 83 s (119 atoms, 6 steps) to 4.2 min (119 atoms, 9 steps) on 16 vCPUs, summing to 32 min.", "r²SCAN single point, 42 runs: from 16 s (60 atoms, 10 k-points) to 8.1 min (119 atoms, 5 k-points, spin-polarised) on 16 vCPUs (AMD EPYC), summing to 79 min.", "Together these used 30 vCPU-hours.", "Its runs, timed or not, include those on the perfect crystal, but not any shared ones behind its element's energy."]}}